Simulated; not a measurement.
{"formula": "Y5O4(SeO3)2Br3", "space_group": "C2/m", "property": "electric field gradients and quadrupole couplings", "method": {"name": "r²SCAN", "program": "dft", "known_error": "In our tests on 74 crystals, 83 quadrupole couplings of various elements lay typically 10% from the measured ones, and within 25% four times in five, though small ones can be far off."}, "notes": ["The gradients are for atoms at rest. Vzz is the tensor's principal value of largest size. A coupling is the size of eQVzz/h, for the isotope's tabulated quadrupole moment Q (Stone, IAEA, INDC(NDS)-0833, 2021). A site's number counts its element's sites in the structure's order.", "The remaining notes are on the crystal's structure and ground state.", "The gap in r²SCAN is typically 20 to 30% too narrow, by our tests."], "caution": "Some of these results are doubtful; see the notes after them.", "structure": {"cell": {"a": 12.211, "b": 5.462, "c": 10.062, "beta": 88.6}, "sites": [["Y", "2a", 0, 0, 0], ["Y", "4i", 0.29, 0, 0.9009], ["Y", "4i", 0.3953, 0, 0.2268], ["Se", "4i", 0.0855, 0, 0.3052], ["Br", "2d", 0, 0.5, 0.5], ["Br", "4i", 0.1785, 0, 0.6401], ["O", "4i", 0.2181, 0, 0.2642], ["O", "8j", 0.0492, 0.2377, 0.1986], ["O", "8j", 0.1454, 0.253, 0.9426]], "relaxed_in": "r²SCAN", "starting_structure": "a guess, made by putting other elements into another crystal's structure, and relaxing or resizing it with learned potentials"}, "values": {"sites": {"Y1": {"Vzz_1e21_V_per_m2": -9.43, "asymmetry": 0.94}, "Y2": {"Vzz_1e21_V_per_m2": 5.54, "asymmetry": 0.9}, "Y3": {"Vzz_1e21_V_per_m2": -7.07, "asymmetry": 0.37}, "Se": {"Vzz_1e21_V_per_m2": -36.0, "asymmetry": 0.11}, "Br1": {"Vzz_1e21_V_per_m2": 13.4, "asymmetry": 0.16, "Vzz_axis": "towards a neighbouring Y", "isotope": "79Br", "quadrupole_coupling_size_MHz": 100, "highest_NQR_line_MHz": 50.3}, "Br2": {"Vzz_1e21_V_per_m2": -2.29, "asymmetry": 0.46, "Vzz_axis": "at 69° to its shortest bond (to Y)", "isotope": "79Br", "quadrupole_coupling_size_MHz": 17.1, "highest_NQR_line_MHz": 8.83}, "O1": {"Vzz_1e21_V_per_m2": 13.8, "asymmetry": 0.1, "isotope": "17O", "quadrupole_coupling_size_MHz": 8.52, "highest_NQR_line_MHz": 2.55}, "O2": {"Vzz_1e21_V_per_m2": 13.3, "asymmetry": 0.07, "isotope": "17O", "quadrupole_coupling_size_MHz": 8.26, "highest_NQR_line_MHz": 2.48}, "O3": {"Vzz_1e21_V_per_m2": -1.33, "asymmetry": 0.55, "isotope": "17O", "quadrupole_coupling_size_MHz": 0.825, "highest_NQR_line_MHz": 0.235}}}, "ground_state": {"method": "r²SCAN", "program": "dft", "energy_above_hull_meV_per_atom": 0, "magnetic_order": "none"}, "notes_on_the_results": {"notes": ["By Löwdin's projections, Br1's p orbital along the axis of Vzz holds 1.77 electrons, and the two across it 1.90 each on average; Br2's p orbital along the axis of Vzz holds 1.86 electrons, and the two across it 1.82 each on average. These counts move charge from anions to cations, so they compare only between sites with like neighbours, and to about 0.03 electron. In our tests an imbalance of under 0.2 electron followed the gradient poorly.", "Where the asymmetry is near 1, Vzz's sign and axis say little."]}, "run_times": {"this_property": ["r²SCAN single point with electric field gradients (20 atoms, 108 k-points): 10 s on 16 vCPUs (Intel Xeon).", "r²SCAN single point (20 atoms, 108 k-points): 12 s on 16 vCPUs (Intel Xeon).", "Together these used 5.9 vCPU-minutes."]}}